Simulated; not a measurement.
{"formula": "LaCu2Sb2O4Se2", "space_group": "I4/mmm", "property": "plasma frequency and Fermi velocity", "method": {"name": "r²SCAN+rVV10", "program": "The DFT code and BoltzTraP2 26.3.1", "known_error": "In our tests on 28 metals, its plasma frequencies missed the measured ones by 13% in the median and were mostly too high, most of all in the magnets Fe and FeSn, at 1.7 and 2.6 times the measured."}, "notes": ["BoltzTraP2 interpolated the bands from 273 irreducible k-points. The sums over the Fermi surface are at 300 K, without spin–orbit coupling. The plasma frequency is Drude's, unscreened. All electrons are taken to have one mean free path λ, which isn't calculated. Correlations that make electrons heavier are left out."], "values": {"plasma_frequency_eV": 1.97, "rms_fermi_velocity_1e5_m_per_s": 3.64, "resistivity_times_mean_free_path_1e-16_ohm_m2": 47.6, "lowest_plasma_frequency_eV": 0.6, "highest_plasma_frequency_eV": 2.37, "resistivity_times_mean_free_path_along_best_axis_1e-16_ohm_m2": 33.0, "resistivity_times_mean_free_path_along_worst_axis_1e-16_ohm_m2": 414}, "structure": {"cell": {"a": 3.844, "c": 24.714}, "sites": [["La", "2a", 0, 0, 0], ["Cu", "4d", 0, 0.5, 0.25], ["Sb", "4e", 0, 0, 0.3963], ["O", "8g", 0, 0.5, 0.0629], ["Se", "4e", 0, 0, 0.1891]], "relaxed_in": "r²SCAN+rVV10", "starting_structure": "a calculated one from the Open Quantum Materials Database"}, "ground_state": {"method": "r²SCAN+rVV10", "program": "dft", "energy_above_hull_meV_per_atom": 40, "magnetic_order": "none"}, "notes_on_the_results": {"notes": ["The plasma frequency is 2.37 eV in the ab plane and 0.60 along c, with a root mean square of 1.97. On their own k-mesh, these sums have 0.18 states per eV and atom at the Fermi level.", "The resistivity times λ is 33.0 × 10⁻¹⁶ Ω m² in the ab plane and 414 along c, with a harmonic mean of 47.6."]}, "run_times": {"this_property": ["r²SCAN+rVV10 single point with band energies, 5 runs (11 atoms, 256 k-points): from 8 s (bands at 51 k-points) to 26 s (bands at 320 k-points) on 16 vCPUs (AMD EPYC), summing to 77 s.", "BoltzTraP2, band interpolation and Boltzmann transport, 3 runs (11 atoms): from 3 s (4 bands, 51 irreducible k-points) to 4 s (5 bands, 273 irreducible k-points) on 4 vCPUs (AMD EPYC), summing to 11 s.", "Together these used 21 vCPU-minutes."]}}